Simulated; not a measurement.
{"formula": "Rb3Ag2PdF9", "space_group": "P-3m1", "property": "plasma frequency and Fermi velocity", "method": {"name": "r²SCAN", "program": "The DFT code and BoltzTraP2 26.3.1", "known_error": "In our tests on 28 metals, its plasma frequencies missed the measured ones by 13% in the median and were mostly too high, most of all in the magnets Fe and FeSn, at 1.7 and 2.6 times the measured."}, "notes": ["BoltzTraP2 interpolated the bands from 231 irreducible k-points. The sums over the Fermi surface are at 300 K, without spin–orbit coupling. The plasma frequency is Drude's, unscreened. All electrons are taken to have one mean free path λ, which isn't calculated. Correlations that make electrons heavier are left out.", "These are the figures of the magnetic order that is given, and can change much with that order.", "The remaining notes are on the crystal's structure and ground state.", "Without a U, r²SCAN can turn an insulating oxide or halide with moments into a metal.", "r²SCAN can give a metal moments that are too large, or that the real one lacks, and can choose the wrong order."], "values": {"plasma_frequency_eV": 1.68, "rms_fermi_velocity_1e5_m_per_s": 3.43, "resistivity_times_mean_free_path_1e-16_ohm_m2": 62.6, "lowest_plasma_frequency_eV": 1.66, "highest_plasma_frequency_eV": 1.73, "resistivity_times_mean_free_path_along_best_axis_1e-16_ohm_m2": 62.3, "resistivity_times_mean_free_path_along_worst_axis_1e-16_ohm_m2": 63.0, "spin_polarisation_of_current_percent": 100}, "structure": {"cell": {"a": 6.144, "c": 7.533}, "sites": [["Rb", "1a", 0, 0, 0], ["Rb", "2d", "1/3", "2/3", 0.3133], ["Ag", "2d", "1/3", "2/3", 0.8232], ["Pd", "1b", 0, 0, 0.5], ["F", "3e", 0.5, 0, 0], ["F", "6i", 0.1572, 0.8428, 0.6533]], "relaxed_in": "r²SCAN", "starting_structure": "a calculated one from the Alexandria database"}, "ground_state": {"method": "r²SCAN", "program": "dft", "energy_above_hull_meV_per_atom": 0, "magnetic_order": "ferrimagnetic"}, "notes_on_the_results": {"notes": ["The plasma frequency is 1.66 eV in the ab plane and 1.73 along c, with a root mean square of 1.68.", "The resistivity times λ is 62.3 × 10⁻¹⁶ Ω m² in the ab plane and 63.0 along c, with a harmonic mean of 62.6.", "The mean plasma frequency is 1.68 eV for the spin of the positive moments and 0.01 eV for the spin of the negative moments, which add in squares. In these sums the two spins have 0.15 and 0.00 states per eV and atom. With one relaxation time, the current's spin polarisation is 100%, in favour of the spin of the positive moments."]}, "run_times": {"this_property": ["r²SCAN single point with band energies, 5 runs (15 atoms, 448 k-points, spin-polarised): from 31 s (bands at 231 k-points) to 57 s (bands at 320 k-points) on 16 vCPUs (Intel Xeon), summing to 3.5 min.", "BoltzTraP2, band interpolation and Boltzmann transport, 3 runs (15 atoms, 6 bands): from 3 s (38 irreducible k-points) to 3 s (231 irreducible k-points) on 4 vCPUs (AMD EPYC), summing to 9 s.", "Together these used 57 vCPU-minutes."]}}